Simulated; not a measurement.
{"material": "amorphous Mg₀.₆Hf₀.₄O₀.₈₅N₀.₃₇ on SiGe", "family": "amorphous insulators on silicon, germanium and other cubic channels", "design": {"channel": "SiGe", "host": "Mg", "guest": "Hf", "share": 0.4, "nitrogen": 0.3}, "what": "one cell of amorphous Mg₀.₆Hf₀.₄O₀.₈₅N₀.₃₇", "formula": "Hf22Mg33N20O47", "method": "Quenched from the melt with the learned potential PET-MAD, which also gave the vibrations, and relaxed with its cell in r²SCAN (our DFT code). The gap with vibrations is from one snapshot, so its difference from the gap at rest is noisy. A gap is at Γ. It passes over one filled level for every 20 anions, and up to as many empty ones that are spread over fewer than ten atoms. The optical permittivity is from r²SCAN in VASP.", "check_against_measurements": {"summary": "This method failed its check, against internal photoemission from one group on 12 channels and photoemission from seven groups on silicon. Between channels, a change in the insulator's conduction edge over the channel's valence edge was 0.68 eV off (root mean square), where 0.5 was allowed and predicting no change gives 0.70. A change of insulator was 0.69 eV off for electrons, against 0.64, and 0.87 for holes, against 0.92. Without silica, both were about twice as far off as predicting no change. Against internal photoemission, the conduction edges of insulators other than silica lay 0.5 eV too low on silicon, on average, and 0.5 eV too high on germanium. Barriers for holes were 0.7 eV too high on average, and Al₂O₃'s and HfO₂'s on silicon 0.9 to 2.3 eV too high. Nine of the alloy channels weren't compared, SiGe among them. The channel's gap, which the barrier for electrons subtracts, is unchecked, as are the density, the permittivity and the bonds.", "properties": {}}, "caveats": ["By our own rule, a cell is partly crystallised if its cations' strongest Bragg peak is over half a perfect crystal's. Glassy ones have 0.15 to 0.4 of it, and some lie between.", "The hybrid's gaps of these glasses can miss those of real films by about 2 eV either way. Silica's is 9.9 eV against a measured 8.9 (Afanas'ev and Stesmans, 2000)."], "quench_ps": 13.8, "partly_crystallised": false, "density_g_cm3": 6.119, "optical_permittivity_zz": 4.133, "gap_ev": {"r2scan": 2.963, "hse06": 3.738, "dielectric_dependent_pbe0": 4.395, "dielectric_dependent_pbe0_with_vibrations": 4.199}, "cations": {"Hf": {"anions_around": 5.682, "median_bond_angstrom": 2.122}, "Mg": {"anions_around": 4.545, "median_bond_angstrom": 2.047}}, "largest_force_left_ev_angstrom": 0.046, "structure_from_learned_potential": {"lattice_angstrom": [[11.622, 0.0, 0.0], [0.0, 11.622, 0.0], [0.0, 0.0, 11.622]], "sites_fractional": [["O", 0.6975, 0.4855, 0.829], ["Mg", 0.7783, 0.2341, 0.5799], ["O", 0.1438, 0.8746, 0.8466], ["O", 0.4621, 0.5769, 0.0313], ["Hf", 0.3435, 0.2476, 0.3105], ["O", 0.4868, 0.3117, 0.4082], ["Hf", 0.3617, 0.6489, 0.6854], ["O", 0.5381, 0.6888, 0.6966], ["Hf", 0.6371, 0.3704, 0.3204], ["N", 0.2977, 0.501, 0.6122], ["O", 0.5638, 0.0797, 0.4811], ["O", 0.2868, 0.737, 0.0196], ["Mg", 0.9926, 0.8961, 0.5035], ["N", 0.0113, 0.1368, 0.7965], ["Hf", 0.8138, 0.8224, 0.9543], ["O", 0.3058, 0.8654, 0.3375], ["Hf", 0.7964, 0.2821, 0.0936], ["Hf", 0.1275, 0.4009, 0.4789], ["Hf", 0.036, 0.7258, 0.8063], ["Hf", 0.225, 0.4801, 0.2316], ["Mg", 0.503, 0.1714, 0.1156], ["Mg", 0.1357, 0.8758, 0.3135], ["Mg", 0.0891, 0.169, 0.1306], ["Mg", 0.9987, 0.224, 0.6337], ["O", 0.4313, 0.8555, 0.8769], ["Hf", 0.1071, 0.1222, 0.4075], ["Mg", 0.8994, 0.4934, 0.647], ["O", 0.832, 0.8375, 0.4837], ["Hf", 0.4205, 0.4777, 0.4736], ["O", 0.1247, 0.7924, 0.1725], ["O", 0.1856, 0.1859, 0.2619], ["Mg", 0.4654, 0.7468, 0.0086], ["O", 0.928, 0.2157, 0.2058], ["N", 0.2288, 0.4031, 0.8591], ["Mg", 0.7228, 0.0353, 0.7307], ["O", 0.0378, 0.0184, 0.0699], ["Mg", 0.2699, 0.7774, 0.4788], ["Hf", 0.845, 0.5431, 0.9102], ["N", 0.9814, 0.8334, 0.6763], ["N", 0.668, 0.8816, 0.6523], ["O", 0.4766, 0.7983, 0.1773], ["O", 0.7806, 0.6058, 0.6031], ["Mg", 0.4679, 0.9964, 0.9539], ["Mg", 0.2955, 0.1539, 0.6165], ["N", 0.8813, 0.3751, 0.9743], ["O", 0.1046, 0.7743, 0.4437], ["O", 0.7872, 0.4157, 0.2294], ["N", 0.8491, 0.853, 0.1417], ["O", 0.6726, 0.7281, 0.2648], ["O", 0.4132, 0.6626, 0.4823], ["N", 0.735, 0.9867, 0.2992], ["Hf", 0.077, 0.9901, 0.7282], ["Mg", 0.4572, 0.5016, 0.1761], ["O", 0.8212, 0.1091, 0.0617], ["O", 0.1565, 0.2967, 0.6556], ["O", 0.6621, 0.2192, 0.7056], ["N", 0.7254, 0.2765, 0.4268], ["Mg", 0.8101, 0.8061, 0.3259], ["N", 0.2806, 0.3981, 0.3896], ["Mg", 0.7666, 0.5852, 0.2246], ["Mg", 0.2974, 0.7652, 0.1867], ["Mg", 0.9402, 0.0776, 0.9429], ["Mg", 0.0208, 0.6282, 0.4247], ["N", 0.553, 0.5321, 0.3258], ["Mg", 0.1292, 0.875, 0.0164], ["Mg", 0.637, 0.5502, 0.6726], ["Hf", 0.2805, 0.5812, 0.9419], ["O", 0.414, 0.5607, 0.8231], ["O", 0.4533, 0.1147, 0.2681], ["N", 0.207, 0.6503, 0.7887], ["O", 0.585, 0.0377, 0.839], ["N", 0.829, 0.7103, 0.8234], ["O", 0.5301, 0.437, 0.6031], ["O", 0.9981, 0.7689, 0.9743], ["Mg", 0.5164, 0.809, 0.5814], ["O", 0.4268, 0.2344, 0.6839], ["Hf", 0.9672, 0.7228, 0.1448], ["Mg", 0.3031, 0.899, 0.7807], ["Hf", 0.1671, 0.2162, 0.8232], ["Mg", 0.3883, 0.3995, 0.7371], ["O", 0.1468, 0.2462, 0.9965], ["N", 0.6444, 0.8087, 0.99], ["O", 0.9066, 0.6662, 0.2984], ["Hf", 0.5314, 0.2076, 0.8274], ["Mg", 0.5459, 0.4997, 0.9093], ["N", 0.3548, 0.3556, 0.1652], ["Hf", 0.8109, 0.7683, 0.6523], ["O", 0.1613, 0.5172, 0.069], ["O", 0.5772, 0.02, 0.085], ["Hf", 0.1465, 0.4898, 0.7227], ["O", 0.8155, 0.9769, 0.8749], ["O", 0.3346, 0.6114, 0.2519], ["O", 0.4705, 0.3559, 0.8864], ["Hf", 0.6419, 0.8739, 0.156], ["Mg", 0.7737, 0.3167, 0.819], ["O", 0.4173, 0.1562, 0.9686], ["Hf", 0.7006, 0.9687, 0.4921], ["O", 0.288, 0.1203, 0.4523], ["N", 0.0172, 0.2632, 0.4566], ["Mg", 0.4171, 0.9962, 0.3885], ["O", 0.6322, 0.2537, 0.1888], ["O", 0.6771, 0.2362, 0.943], ["Mg", 0.6235, 0.1288, 0.3223], ["O", 0.0817, 0.494, 0.3284], ["Mg", 0.6938, 0.0643, 0.9681], ["Mg", 0.8873, 0.3046, 0.3466], ["Mg", 0.0663, 0.4072, 0.9687], ["O", 0.5444, 0.8532, 0.4235], ["Hf", 0.5053, 0.7075, 0.3297], ["N", 0.2397, 0.0681, 0.7581], ["N", 0.0117, 0.9928, 0.3346], ["Mg", 0.5498, 0.2463, 0.5576], ["Hf", 0.8906, 0.0226, 0.2084], ["O", 0.0783, 0.0414, 0.5638], ["O", 0.8424, 0.6192, 0.0684], ["O", 0.341, 0.821, 0.6302], ["Mg", 0.5856, 0.8286, 0.8077], ["O", 0.8716, 0.3304, 0.6775], ["N", 0.9947, 0.5383, 0.8179], ["N", 0.048, 0.5249, 0.5688], ["O", 0.8063, 0.0694, 0.5821], ["Mg", 0.3286, 0.3098, 0.9938]]}, "structure_after_r2scan": {"lattice_angstrom": [[11.523, 0.095, -0.042], [0.095, 11.575, -0.071], [-0.042, -0.071, 11.724]], "sites_fractional": [["O", 0.6964, 0.4837, 0.8271], ["Mg", 0.7762, 0.2314, 0.5788], ["O", 0.1386, 0.8743, 0.8446], ["O", 0.4602, 0.5756, 0.0317], ["Hf", 0.3448, 0.249, 0.3102], ["O", 0.4914, 0.3122, 0.4062], ["Hf", 0.3578, 0.6482, 0.6874], ["O", 0.5367, 0.6885, 0.6988], ["Hf", 0.6414, 0.3729, 0.32], ["N", 0.2969, 0.5003, 0.6105], ["O", 0.5646, 0.0844, 0.4825], ["O", 0.2842, 0.7421, 0.0188], ["Mg", 0.9895, 0.8987, 0.5035], ["N", 0.0092, 0.1383, 0.7971], ["Hf", 0.813, 0.8201, 0.9541], ["O", 0.3068, 0.8655, 0.3394], ["Hf", 0.7977, 0.2835, 0.0931], ["Hf", 0.1316, 0.4053, 0.4793], ["Hf", 0.0327, 0.7262, 0.8041], ["Hf", 0.2245, 0.4825, 0.2312], ["Mg", 0.5028, 0.1718, 0.1167], ["Mg", 0.1341, 0.8736, 0.3148], ["Mg", 0.0919, 0.1665, 0.1301], ["Mg", 0.001, 0.2247, 0.632], ["O", 0.4286, 0.8553, 0.877], ["Hf", 0.111, 0.1216, 0.4073], ["Mg", 0.8965, 0.4908, 0.6451], ["O", 0.8304, 0.8326, 0.4825], ["Hf", 0.4227, 0.4797, 0.4725], ["O", 0.1248, 0.7905, 0.1745], ["O", 0.1883, 0.1817, 0.2624], ["Mg", 0.4651, 0.7474, 0.0076], ["O", 0.9305, 0.2163, 0.2059], ["N", 0.23, 0.4053, 0.863], ["Mg", 0.7239, 0.0338, 0.7305], ["O", 0.0442, 0.0145, 0.0692], ["Mg", 0.2703, 0.7782, 0.4792], ["Hf", 0.8435, 0.5419, 0.9079], ["N", 0.978, 0.8344, 0.6747], ["N", 0.6654, 0.8812, 0.6511], ["O", 0.4756, 0.7999, 0.1766], ["O", 0.7755, 0.603, 0.6017], ["Mg", 0.4668, 0.9964, 0.9538], ["Mg", 0.2915, 0.1532, 0.6199], ["N", 0.8802, 0.3745, 0.9731], ["O", 0.1043, 0.7748, 0.4442], ["O", 0.7881, 0.4189, 0.2265], ["N", 0.8475, 0.8545, 0.1396], ["O", 0.6725, 0.7297, 0.2653], ["O", 0.4149, 0.6648, 0.4822], ["N", 0.7336, 0.9863, 0.2997], ["Hf", 0.0732, 0.9898, 0.7263], ["Mg", 0.4581, 0.5018, 0.176], ["O", 0.8239, 0.1092, 0.0619], ["O", 0.1569, 0.2968, 0.6618], ["O", 0.6625, 0.2158, 0.7066], ["N", 0.7335, 0.2774, 0.4233], ["Mg", 0.8116, 0.8084, 0.3235], ["N", 0.284, 0.4022, 0.3877], ["Mg", 0.7691, 0.588, 0.2212], ["Mg", 0.2983, 0.767, 0.1854], ["Mg", 0.9438, 0.0741, 0.9449], ["Mg", 0.0187, 0.6303, 0.4257], ["N", 0.5532, 0.5344, 0.327], ["Mg", 0.1346, 0.8675, 0.0146], ["Mg", 0.6348, 0.5478, 0.6739], ["Hf", 0.2803, 0.5814, 0.9422], ["O", 0.4146, 0.5613, 0.8231], ["O", 0.4559, 0.1146, 0.2683], ["N", 0.2058, 0.6487, 0.7904], ["O", 0.5846, 0.0344, 0.8397], ["N", 0.8309, 0.7101, 0.8201], ["O", 0.5306, 0.4328, 0.6031], ["O", 0.0004, 0.7641, 0.9738], ["Mg", 0.5134, 0.8049, 0.5815], ["O", 0.4245, 0.233, 0.686], ["Hf", 0.9684, 0.722, 0.1419], ["Mg", 0.2994, 0.8983, 0.7818], ["Hf", 0.1659, 0.2147, 0.8267], ["Mg", 0.3884, 0.3993, 0.7377], ["O", 0.1462, 0.2465, 0.9981], ["N", 0.643, 0.8072, 0.9887], ["O", 0.909, 0.6672, 0.2943], ["Hf", 0.5319, 0.2064, 0.828], ["Mg", 0.546, 0.4987, 0.9093], ["N", 0.3532, 0.3561, 0.1657], ["Hf", 0.8076, 0.7662, 0.6497], ["O", 0.1587, 0.5218, 0.0708], ["O", 0.5785, 0.0208, 0.0833], ["Hf", 0.1442, 0.4873, 0.7244], ["O", 0.8171, 0.9747, 0.8756], ["O", 0.3341, 0.613, 0.2502], ["O", 0.4708, 0.3556, 0.887], ["Hf", 0.642, 0.874, 0.155], ["Mg", 0.7771, 0.3127, 0.8192], ["O", 0.4157, 0.1573, 0.9687], ["Hf", 0.6977, 0.9665, 0.4921], ["O", 0.2916, 0.1236, 0.4551], ["N", 0.0244, 0.2653, 0.4575], ["Mg", 0.419, 0.9983, 0.3893], ["O", 0.6323, 0.2573, 0.1869], ["O", 0.6786, 0.2357, 0.9421], ["Mg", 0.6251, 0.1332, 0.3255], ["O", 0.0815, 0.4932, 0.3302], ["Mg", 0.6952, 0.0643, 0.9685], ["Mg", 0.8932, 0.3066, 0.3465], ["Mg", 0.0664, 0.4093, 0.9693], ["O", 0.544, 0.8551, 0.4269], ["Hf", 0.5047, 0.7105, 0.3292], ["N", 0.2377, 0.0671, 0.7603], ["N", 0.0097, 0.9942, 0.3369], ["Mg", 0.5441, 0.2477, 0.5605], ["Hf", 0.8889, 0.0243, 0.2102], ["O", 0.0825, 0.0423, 0.564], ["O", 0.8415, 0.6206, 0.0646], ["O", 0.3371, 0.8215, 0.6316], ["Mg", 0.5838, 0.8302, 0.8073], ["O", 0.8704, 0.3288, 0.6758], ["N", 0.9942, 0.5338, 0.8176], ["N", 0.045, 0.5267, 0.5692], ["O", 0.8075, 0.0654, 0.582], ["Mg", 0.3275, 0.3107, 0.9952]]}, "run_times": ["r²SCAN and HSE06 on the channel's crystal in our DFT code (8 atoms): 40 s on 16 vCPUs (AMD EPYC).", "melt, quench and vibrations of the glass with PET-MAD, 6 runs (122 atoms): 2,078 to 2,417 s each on 4 vCPUs (AMD EPYC).", "r²SCAN relaxation of the glass in our DFT code, 6 runs (122 atoms): 138 to 551 s each on 16 vCPUs (AMD EPYC).", "levels of the glass in our DFT code, once with HSE06 and twice with dielectric-dependent PBE0, 6 runs (122 atoms): 634 to 1,197 s each on 16 vCPUs (AMD EPYC).", "melt and quench of the insulator on the channel with PET-MAD, 10 runs (246 atoms): 871 to 1,387 s each on 16 vCPUs (AMD EPYC, Intel Xeon).", "r²SCAN relaxation of the stack in our DFT code, 10 runs (246 atoms): 248 to 1,042 s each on 16 vCPUs (AMD EPYC, Intel Xeon)."]}